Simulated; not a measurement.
{"formula": "K3LiPtO4", "space_group": "C2/c", "property": "Bader charges", "method": {"name": "r²SCAN, with Bader's analysis of the density", "program": "our DFT code", "known_error": "In our tests on over 100 crystals, our DFT code's and VASP's mean charges of an element differed by 0.01 e in the median, and by about 0.3 e at most, in perchlorates, where our DFT code's match a calculation with all the electrons."}, "notes": ["Sites are numbered by element in the order of the structure's list, and are given only where an element's atoms differ by 0.05 e or more.", "A Bader charge is not an oxidation state: in a salt it's usually smaller, and in an alloy it also counts how the atoms share the space.", "Our own script averages the atoms' charges, and gives any maximum of the density on a bond between two like atoms of a non-metal or metalloid to those atoms.", "The values leave out spin–orbit coupling.", "The remaining notes are on the crystal's structure and ground state.", "The magnetic orders were compared without spin–orbit coupling, which is strong on Pt, and can change which is lowest.", "r²SCAN can choose the wrong magnetic order, or give one to a crystal that really has none."], "caution": "The crystal's structure or ground state is in some doubt; see the notes after the results.", "values": {"mean_charges_e": {"K": 0.83, "Li": 0.88, "Pt": 1.18, "O": -1.14}, "charges_of_unlike_sites_e": {"O1": -1.07, "O2": -1.21}, "mean_basin_volumes_Å3": {"K": 19.1, "Li": 2.8, "Pt": 19.8, "O": 16.4}}, "structure": {"cell": {"a": 10.662, "b": 9.626, "c": 5.852, "beta": 104.22}, "sites": [["K", "4e", 0, 0.092, 0.25], ["K", "8f", 0.1595, 0.4073, 0.4837], ["Li", "4e", 0, 0.7728, 0.25], ["Pt", "4c", 0.25, 0.25, 0], ["O", "8f", 0.0909, 0.3262, 0.0272], ["O", "8f", 0.1541, 0.139, 0.7258]], "relaxed_in": "r²SCAN", "starting_structure": "a calculated one from the Open Quantum Materials Database"}, "ground_state": {"method": "r²SCAN", "program": "our DFT code", "energy_above_hull_meV_per_atom": 0, "magnetic_order": "antiferromagnetic"}, "notes_on_the_results": {"notes": ["The remaining notes are on the crystal's structure and ground state.", "Without a U, the gap in r²SCAN of a compound with moments on an open d shell can be several times too narrow."]}, "run_times": {"this_property": ["Our DFT code, r²SCAN single point with Bader charges (18 atoms, 144 k-points, spin-polarised): 56 s on 16 vCPUs (AMD EPYC)."]}}